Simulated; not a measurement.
{"formula": "Li2In2GeSe6", "space_group": "Cc", "property": "the band gap in LAK, TASK, mTASK or HLE17, semilocal stand-ins for a hybrid", "method": {"name": "a meta-GGA made for gaps, starting from the crystal as relaxed in r²SCAN+rVV10", "program": "VASP 6.6.1", "settings": {"functional": "HLE17"}, "run_in": "HLE17", "in_general": "Each meta-GGA is self-consistent on the ground state's structure and magnetic order, without spin–orbit coupling. Against measured gaps, our mean signed errors for s–p semiconductors and for insulators over 4.5 eV were: TASK +0.1 and −0.5 eV, mTASK +0.4 and +0.5, LAK −0.2 and −2.4, HLE17 −0.3 and −1.7, and r²SCAN −0.6 and −2.5. All were low for oxides with empty d shells, and TASK averaged −0.7 in oxides and fluorides. VASP gives the levels, and our own scripts find the band edges. Any check in GPAW calls Libxc through a wrapper of our own for LAK and HLE17, and makes some of its PAW files afresh.", "caveats": ["HLE17's authors scaled its exchange and correlation empirically, partly to match semiconductors' measured band gaps, and this crystal may have been among those used."]}, "structure": {"cell": {"a": 12.762, "b": 7.449, "c": 12.694, "beta": 110.04}, "sites": [["Li", "4a", 0, 0.1005, 0], ["Li", "4a", 0.211, 0.2947, 0.6676], ["In", "4a", 0.0234, 0.4068, 0.3142], ["In", "4a", 0.3458, 0.0702, 0.0102], ["Ge", "4a", 0.275, 0.2336, 0.2517], ["Se", "4a", 0.0182, 0.2549, 0.4971], ["Se", "4a", 0.1965, 0.2623, 0.0577], ["Se", "4a", 0.2031, 0.9775, 0.3061], ["Se", "4a", 0.2299, 0.4859, 0.3371], ["Se", "4a", 0.3972, 0.2301, 0.6235], ["Se", "4a", 0.4684, 0.2491, 0.3031]], "relaxed_in": "r²SCAN+rVV10", "starting_structure": "a measured one from the Crystallography Open Database"}, "values": {"band_gap_in_HLE17_in_eV": 1.73, "excess_of_the_least_direct_gap_over_the_band_gap_in_HLE17_in_eV": 0}, "notes_on_the_results": {"notes": ["Band gap in HLE17, by VASP, on the structure that r²SCAN+rVV10 gave: 1.73 eV, direct, at Γ.", "Band gap in r²SCAN+rVV10 itself, by our DFT code in the ground state: 1.63 eV, direct, at Γ."]}, "run_times": {"this_calculation": ["VASP, HLE17 ground state and band-edge search (22 atoms, 18 k-points): 40 min on 16 vCPUs (Intel Xeon)."]}}